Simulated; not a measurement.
{"formula": "MgNiAs2O7", "space_group": "P2_1/c", "property": "band gap", "method": {"name": "HSE06, without phonons or spin–orbit coupling", "program": "dft", "known_error": "In our tests on 44 magnetic insulators of 3d metals, HSE06 missed the measured gap, mostly an edge of absorption, by 0.7 eV on average, and was usually too wide."}, "notes": ["HSE06's band edges were sought on its k-mesh, at points where the ground state's bands lie at or near their edges, and where its own levels pointed to a narrower gap. So a place that symmetry doesn't fix is usually taken from those bands, and is only rough.", "Excitations within a partly filled d shell can absorb light far below this gap.", "Coordinates of k are in the reciprocal axes of the conventional cell.", "The remaining notes are on the crystal's structure and ground state.", "r²SCAN+U can choose the wrong magnetic order, or give one to a crystal that really has none."], "structure": {"cell": {"a": 7.17, "b": 8.498, "c": 9.542, "beta": 114.28}, "sites": [["Mg", "4e", 0.234, 0.0686, 0.1115], ["Ni", "4e", 0.3105, 0.0648, 0.6784], ["As", "4e", 0.0501, 0.7346, 0.7357], ["As", "4e", 0.474, 0.7234, 0.037], ["O", "4e", 0.0187, 0.5941, 0.6054], ["O", "4e", 0.1486, 0.2456, 0.7143], ["O", "4e", 0.117, 0.5931, 0.1917], ["O", "4e", 0.2371, 0.6596, 0.9064], ["O", "4e", 0.3697, 0.239, 0.5537], ["O", "4e", 0.4498, 0.6029, 0.6121], ["O", "4e", 0.4757, 0.0749, 0.3376]], "relaxed_in": "r²SCAN+U (U = 2.4 eV on Ni)", "starting_structure": "a calculated one from the Materials Project"}, "values": {"band_gap_eV": 4.73, "gap_type": "indirect", "valence_top_at": "near k = (0.33, 0.5, −0.33)", "conduction_bottom_at": "Γ", "least_direct_gap_eV": 4.79, "least_direct_gap_at": "Γ", "sizes_of_the_largest_moments_within_atomic_spheres_μB": {"Ni": 1.71}}, "ground_state": {"method": "r²SCAN+U", "program": "dft", "energy_above_hull_meV_per_atom": 14, "band_gap_eV": 3.61, "magnetic_order": "antiferromagnetic"}, "run_times": {"this_property": ["HSE06 single point with band energies (44 atoms, 12 k-points, bands at 7 k-points, spin-polarised): 1.8 min on 32 vCPUs (AMD EPYC)."]}}